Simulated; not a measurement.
{"formula": "CaCu2O4", "space_group": "Pmna", "property": "Seebeck coefficient against doping and temperature", "of": {"carriers": "electrons"}, "method": {"name": "Boltzmann equation at a constant relaxation time, on r²SCAN's bands with spin–orbit coupling", "program": "The DFT code and BoltzTraP2 26.3.1", "known_error": "In our only tests with gaps over 1 eV in r²SCAN, on three oxides and TiCoSb, whose gaps reach 2.2 eV, it fell short of all 14 measured coefficients, typically by a third. Our checks add no k-points between the lines that a note describes, so a value can occasionally be off by several times what they show, above all where many bands cross near an edge, as in a supercell."}, "notes": ["Each mass is that of one parabolic band with as many electrons and the same conductivity or Seebeck coefficient. Those are of the electrons alone, and count the undoped crystal's own among them.", "While one sign of carrier conducts, the coefficient depends on how the relaxation time changes with energy, and not on its length. The second set of values has scattering in proportion to the density of states, which in doped crystals missed measurements by more, nearly always falling short, and sometimes had the wrong sign.", "Doping only moves the Fermi level in the static crystal's bands, which is crude at 10²¹ per cm³. Phonon drag and polarons are left out, and whether the crystal can be so doped or so heated isn't calculated.", "The remaining notes are on the crystal's structure and ground state.", "In our tests on oxides and fluorides of Cu or Ag that is beyond divalent, the gap in r²SCAN was typically 45 to 65% narrower than HSE06's, which may itself be too wide."], "caution": "Some of these results are doubtful; see the notes after them.", "structure": {"cell": {"a": 5.255, "b": 3.939, "c": 8.232}, "sites": [["Ca", "2a", 0, 0, 0], ["Cu", "4h", 0, 0.3242, 0.3596], ["O", "4f", 0.2681, 0.5, 0], ["O", "4g", 0.25, 0.0998, 0.25]], "relaxed_in": "r²SCAN", "starting_structure": "a calculated one from the Alexandria database"}, "values": {"net_doping_per_cm3": [1e+18, 1e+19, 1e+20, 1e+21], "seebeck_coefficient_microvolt_per_K": {"300 K": [-699, -501, -306, -130], "600 K": [-783, -584, -387, -195], "900 K": [-538, -611, -422, -225]}, "seebeck_coefficient_with_scattering_by_density_of_states_microvolt_per_K": {"300 K": [-628, -430, -239, -92], "600 K": [-741, -543, -347, -168], "900 K": [-591, -592, -401, -211]}, "seebeck_coefficient_by_axis_microvolt_per_K": {"a": {"300 K": [-699, -501, -306, -131], "600 K": [-786, -588, -390, -199], "900 K": [-605, -616, -425, -228]}, "b": {"300 K": [null, null, -250, -91], "600 K": [-734, -542, -345, -162], "900 K": [595, -368, -391, -202]}, "c": {"300 K": [-702, -504, -309, -128], "600 K": [-774, -576, -378, -183], "900 K": [-629, -607, -414, -218]}}, "conductivity_over_relaxation_time_1e18_per_ohm_m_s": {"300 K": [0.017, 0.16, 1.6, 14], "600 K": [0.014, 0.14, 1.3, 13], "900 K": [0.025, 0.12, 1.2, 11]}, "conductivity_over_relaxation_time_by_axis_1e18_per_ohm_m_s": {"a": {"300 K": [0.036, 0.36, 3.6, 32], "600 K": [0.03, 0.3, 3.0, 29], "900 K": [0.055, 0.28, 2.7, 26]}, "b": {"300 K": [null, null, 0.095, 0.57], "600 K": [0.00056, 0.0056, 0.055, 0.44], "900 K": [0.0046, 0.0049, 0.041, 0.37]}, "c": {"300 K": [0.012, 0.12, 1.2, 11], "600 K": [0.0098, 0.098, 0.97, 9.0], "900 K": [0.016, 0.084, 0.82, 7.8]}}, "undoped_seebeck_coefficient_microvolt_per_K": {"600 K": -455, "900 K": -367}, "undoped_seebeck_coefficient_with_scattering_by_density_of_states_microvolt_per_K": {"600 K": -556, "900 K": -474}, "undoped_seebeck_coefficient_by_axis_microvolt_per_K": {"a": {"600 K": -594, "900 K": -479}, "b": {"600 K": 984, "900 K": 694}, "c": {"600 K": -880, "900 K": -529}}, "undoped_conductivity_over_relaxation_time_1e18_per_ohm_m_s": {"600 K": 0.00029, "900 K": 0.02}, "undoped_conductivity_over_relaxation_time_by_axis_1e18_per_ohm_m_s": {"a": {"600 K": 0.0006, "900 K": 0.041}, "b": {"600 K": 0.00011, "900 K": 0.0062}, "c": {"600 K": 0.00016, "900 K": 0.012}}, "undoped_carriers_of_each_sign_per_cm3": {"600 K": 1.5e+16, "900 K": 1.2e+18}, "fermi_level_above_the_conduction_band_bottom_eV": {"300 K": [-0.14, -0.08, -0.02, 0.06], "600 K": [-0.35, -0.23, -0.11, 0.03], "900 K": [-0.53, -0.39, -0.21, -0.02]}, "conductivity_mass_in_electron_masses": {"300 K": [1.7, 1.7, 1.7, 2.0], "600 K": [2.1, 2.1, 2.1, 2.2], "900 K": [2.4, 2.4, 2.4, 2.5]}, "seebeck_mass_in_electron_masses": {"300 K": [4.9, 4.9, 4.9, 5.0], "600 K": [4.7, 4.7, 4.7, 4.6], "900 K": [4.1, 4.1, 4.1, 4.0]}, "highest_power_factor_over_relaxation_time_1e10_W_per_m_K2_s": {"300 K": 25, "600 K": 48, "900 K": 58}, "doping_at_that_power_factor_per_cm3": {"300 K": 7e+20, "600 K": 1e+21, "900 K": 1e+21}, "seebeck_coefficient_at_that_power_factor_microvolt_per_K": {"300 K": -157, "600 K": -195, "900 K": -225}, "gap_of_these_bands_eV": 1.15}, "ground_state": {"method": "r²SCAN", "program": "dft", "energy_above_hull_meV_per_atom": 47, "magnetic_order": "none"}, "notes_on_the_results": {"notes": ["The undoped crystal's own electrons and holes change the coefficient by 10 μV/K or more up to 10¹⁸ per cm³ at 900 K, and the second set's often at heavier doping and lower temperature too. Those values hang on the gap, and on giving electrons and holes the same relaxation time. r²SCAN usually makes a gap too narrow.", "The bands have a gap of 1.15 eV, against a gap of 1.16 eV without spin–orbit coupling.", "Within 0.3 eV of their bottom, the conduction bands have minima at a point near k = (0.4, 0, 0) (2 valleys). Here k is in the reciprocal axes of the conventional cell. Valleys with a barrier of under 15 meV between them count as one. Where two bands cross, the interpolation can make the crossing look like a valley.", "The sums count the calculated bands' states within 1.2 eV of the band edges, with BoltzTraP2's limit on the Fermi function's argument (fd._FD_XMAX) set to 60. For the second set, our script finds the mean squared velocity at each energy in bins of 0.005 meV, on up to eight randomly shifted k-meshes.", "BoltzTraP2 interpolated the bands from 1,101 k-points that symmetry leaves distinct, and misses further points near the edges by about 1 meV. The crystal's lattice planes lie up to 8.2 Å apart, so each k-point near a band edge was put on a line of 12 across the zone, at right angles to those planes. As a check, the sums were repeated with lines of half as many, and with a Fourier series that is smoother from one line to the next, each time with other random shifts. That changes the given tables of Seebeck coefficients and conductivities by 5% or less, with a coefficient's size taken as at least 86 μV/K and at most 500. Any that it changes by over 5%, or doesn't give, is null, as is an axis's coefficient wherever its conductivity is. So is any mass or power factor that rests on one, or itself changes by over 10%, or whose best doping isn't settled.", "The undoped values hang on the gap, and the coefficient above all on the assumption that electrons and holes have the same relaxation time. At 600 K they hold only for a perfect crystal, since a real one's defects can outnumber so few carriers. At 300 K so few carriers cross the gap that they aren't given.", "The values without an axis are for grains of all orientations side by side. It can conduct under 5% as well along b as it does at best, so the coefficient there is of little use, and a few carriers of the other sign can set it.", "The highest power factor is sought among the dopings of 10¹⁷ to 10²¹ per cm³ that give the coefficient the carriers' own sign, and leave the Fermi level within 0.5 eV of the gap. At 600 and 900 K it is still rising at one of those limits.", "The remaining notes are on the crystal's structure and ground state.", "The crystal lies 47 meV per atom above another structure of this formula, one from the Materials Project in space group I4_1/a."]}, "run_times": {"this_property": ["r²SCAN+SOC single point with band energies, 4 runs (14 atoms, 48 k-points): from 23 s (bands at 67 k-points) to 62 s (bands at 169 k-points) on 16 vCPUs (Intel Xeon), summing to 2.8 min.", "r²SCAN+SOC single point with band energies, 3 runs (14 atoms, 48 k-points, bands at 226 k-points): 1.8 to 2.1 min each on 16 vCPUs (Intel Xeon), summing to 5.8 min.", "BoltzTraP2, band interpolation and Boltzmann transport, 3 runs (14 atoms, 15 bands): from 35 s to 61 s (both of those: 1,101 irreducible k-points) on 4 vCPUs (Intel Xeon), summing to 2.4 min.", "BoltzTraP2, band interpolation and search for valleys (14 atoms, 15 bands, 429 irreducible k-points): 16 s on 4 vCPUs (AMD EPYC).", "Together these used 2.5 vCPU-hours."]}}